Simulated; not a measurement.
{"formula": "Y2Fe3Ir2B4", "space_group": "Fmmm", "property": "magnetocrystalline anisotropy and orbital moments", "method": {"name": "r²SCAN with spin–orbit coupling, in the projected form, by second variation, summed by tetrahedra", "program": "dft", "known_error": "On 20 ferromagnetic metals in our tests, given their measured structures and orders, it had the measured easy direction for 16 and the anisotropy constant within a factor of two for 10, but another order can reverse its sign. r²SCAN has no unique form for spins that can tilt. On 60 random magnets with small cells, in the DFT code but with smearing, older PAW data and coarser k-meshes, the spin–orbit part in its multicollinear form, which we trust less, differed from the projected form's by a median of 21%, and had the other sign for 6. In the projected form, second variation came within 10% of self-consistent runs for 56 of the 58 of those that had both."}, "notes": ["With so heavy an element, second variation can be a third off a self-consistent result.", "The anisotropy is for 0 K, and includes the dipolar energy. We haven't tested the orbital moments against measurements.", "The remaining notes are on the crystal's structure and ground state.", "r²SCAN puts the magnetic metals Cr, Fe and Co too low in energy beside many of their compounds, so one that has been made can seem unstable, most of all where that element is among its competing phases.", "r²SCAN can give a metal moments that are too large, or that the real one lacks, and can choose the wrong order."], "values": {"anisotropy_constant_MJ_per_m3": 0.53, "anisotropy_energy_meV_per_magnetic_atom": 0.45, "easy_axis": "c", "hard_axis": "b", "direction_is_clear_of_the_k_point_error": true, "orbital_moments_μB": {"spins along c": {"Y": -0.002, "Fe1": 0.123, "Ir": 0.014}, "spins along a": {"Y": -0.003, "Fe1": 0.068, "Ir": 0.008}}}, "structure": {"cell": {"a": 5.378, "b": 9.117, "c": 11.092}, "sites": [["Y", "8i", 0, 0, 0.3535], ["Fe", "4a", 0, 0, 0], ["Fe", "8f", 0.25, 0.25, 0.25], ["Ir", "8e", 0.25, 0.25, 0], ["B", "16m", 0, 0.1592, 0.1398]], "relaxed_in": "r²SCAN", "starting_structure": "a calculated one from the Open Quantum Materials Database"}, "ground_state": {"method": "r²SCAN", "program": "dft", "energy_above_hull_meV_per_atom": 91, "magnetic_order": "antiferromagnetic"}, "notes_on_the_results": {"notes": ["In the calculated order, spins are parallel out to 5.38 Å, and opposed in all of the Fe1–Fe1 pairs at 6.16 Å and in all at 7.18 Å. An element's sites are numbered as they come in the structure. The real crystal's pattern can be another.", "Spin–orbit coupling is added to the collinear state by second variation. In r²SCAN the spin moments within atomic spheres are Fe1 ±2.15, Ir ±0.07 μB.", "The easiest direction is c. Spins along a cost 0.45 meV per magnetic atom more, and along b, the hardest, 2.10. The barrier between the first two is K = 0.53 MJ/m³, to within about 0.06 from the k-points and how they are summed.", "In meV per magnetic atom, the energy along a less that along c is made of +0.49 from spin–orbit coupling in second variation with smearing, −0.03 from removing the smearing and −0.02 from the dipolar fields between the atoms (without a sample's shape). Half the change in each element's spin–orbit energy is Y +0.06, Fe +0.03, Ir +0.38, B +0.00. That splits what two elements cause together equally between them, and would add up to the first part if second order were exact.", "Orbital moments are means over a site's atoms, projected on orthogonalised (Löwdin) atomic orbitals, in second variation, and positive where parallel to the atom's spin.", "The dipolar part is summed over the spin density of the run without spin–orbit coupling. It leaves out each atom's field on itself, taking an atom to be all the points that lie nearest to it.", "In its projected form, r²SCAN sees the spin density only along the direction that is being tested, so a tilt of the spins away from that direction has no exchange field.", "The finest k-mesh has 3,888 points. The directions' energies are summed on it by tetrahedra, which have no smearing but converge more slowly with the k-mesh. The density, the spin and orbital moments and the elements' shares have a Gaussian smearing of 0.1 eV. The PAW data and the cutoff, of 627 eV, are the defaults of the DFT code."]}, "run_times": {"this_property": ["r²SCAN single point (22 atoms, 144 k-points, spin-polarised): 37 s on 8 vCPUs (Intel Xeon).", "NumPy and SciPy, dipolar sum over the spin density: 11 s on 8 vCPUs (Intel Xeon).", "r²SCAN single point with force-theorem magnetic anisotropy, continued from the converged state, 2 runs (22 atoms, 144 k-points, spin-polarised): 6.5 min (1,152-point k-mesh for the non-self-consistent bands) and 16 min (3,888-point k-mesh for the non-self-consistent bands) on 8 vCPUs (Intel Xeon).", "Together these used 3.1 vCPU-hours."]}}